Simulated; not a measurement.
{"formula": "C8H18N4O4", "space_group": "P2_1/c", "property": "spin–orbit splittings at the band edges", "method": {"name": "r²SCAN with spin–orbit coupling", "program": "dft", "known_error": "In our tests on 11 semiconductors with no atom heavier than tellurium, r²SCAN's split-off energies were typically 5% under the measured ones (in Carrier and Wei, arXiv:cond-mat/0403409), while its gaps are usually too narrow, and its spin splittings have had only one test against measurement (Sakano et al., arXiv:1205.3005)."}, "notes": ["The bands, and so the gap, were made self-consistent with spin–orbit coupling, with no atom moved.", "The crystal has an inversion, which with time reversal keeps every level twofold, so no band's spins are split.", "Coordinates of k are in the reciprocal axes of the conventional cell.", "The remaining notes are on the crystal's structure and ground state.", "In a crystal of molecules, the gap in r²SCAN+rVV10 was typically 35 to 45% narrower than by G₀W₀ in our tests."], "values": {"r²SCAN_gap_without_the_coupling_eV": 3.09, "r²SCAN_gap_with_the_coupling_eV": 3.09, "valence_top_at": "near k = (0.42, 0, 0.21)", "conduction_bottom_at": "zone-boundary point k = (0.5, 0, 0)", "valence_spin_splitting_meV": 0, "valence_spin_splitting_coefficient_α_eV_Å": 0, "conduction_spin_splitting_meV": 0, "conduction_spin_splitting_coefficient_α_eV_Å": 0}, "structure": {"cell": {"a": 6.172, "b": 13.269, "c": 6.88, "beta": 109.08}, "sites": [["C", "4e", 0.0348, 0.0235, 0.1122], ["C", "4e", 0.1619, 0.5206, 0.2989], ["C", "4e", 0.2411, 0.5293, 0.7635], ["C", "4e", 0.4592, 0.2032, 0.2623], ["H", "4e", 0.1143, 0.5649, 0.158], ["H", "4e", 0.1955, 0.6068, 0.785], ["H", "4e", 0.1882, 0.0575, 0.7625], ["H", "4e", 0.2827, 0.0083, 0.4123], ["H", "4e", 0.3212, 0.5506, 0.4036], ["H", "4e", 0.3919, 0.5284, 0.7148], ["H", "4e", 0.3849, 0.2242, 0.7772], ["H", "4e", 0.3795, 0.7117, 0.2677], ["H", "4e", 0.4854, 0.1583, 0.4009], ["O", "4e", 0.0128, 0.2126, 0.537], ["O", "4e", 0.314, 0.1493, 0.0843], ["N", "4e", 0.0529, 0.7026, 0.4338], ["N", "4e", 0.099, 0.1304, 0.099]], "relaxed_in": "r²SCAN+rVV10", "starting_structure": "a measured one from the Crystallography Open Database"}, "ground_state": {"method": "r²SCAN+rVV10", "program": "dft", "energy_above_hull_meV_per_atom": 417, "magnetic_order": "none"}, "notes_on_the_results": {"notes": ["Without the coupling, neither edge is a threefold level that lies clear of the other bands, so no split-off energy is given.", "The remaining notes are on the crystal's structure and ground state.", "Its volume ends 9% smaller than in the measured structure from which it began. The calculation leaves out thermal and zero-point expansion."]}, "run_times": {"this_property": ["r²SCAN single point, 2 runs (68 atoms): 9 s (18 k-points) and 20 s (90 k-points) on 16 vCPUs.", "r²SCAN single point with band energies, 3 runs (68 atoms, 18 k-points): from 14 s (bands at 20 k-points) to 43 s (bands at 55 k-points) on 16 vCPUs (Intel Xeon), summing to 84 s.", "r²SCAN+SOC single point with band energies (68 atoms, 18 k-points, with a search for the band edges over many further k-points): 18 s on 16 vCPUs (AMD EPYC).", "Together these used 35 vCPU-minutes."]}}